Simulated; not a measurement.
{"pair": "Ru–Te", "atomic_numbers": [44, 52], "series": ["Short-range repulsion between Ru and another atom", "Short-range repulsion between Te and another atom"], "about": "The energy of two neutral atoms as they're pushed together, over that of the separate atoms in the same method. It sets how an ion scatters and slows in plasma etching, sputtering and implantation. Each value is that of the lowest electronic state found with the nuclei at rest. A real collision can be too fast to stay in that state, and can eject electrons, and in a solid the neighbours change the last few eV.", "method": "All-electron calculations in PySCF, spin-unrestricted, with scalar relativity (spin-free X2C), Gaussian nuclei, density fitting and no spin–orbit coupling. The basis is Dyall's uncontracted all-electron triple-zeta one, to which we added even-tempered diffuse functions, and d and f functions in its gaps. It has no counterpoise correction. Of the functionals, r²SCAN is the main one, and only ωB97M-V has a term for dispersion.", "search": "At each distance r²SCAN searched the spins and the numbers of filled σ, π, δ and φ orbitals, in the like double-zeta basis, with real orbitals and the symmetry C2v. It moved one electron at a time, tried the neighbouring distances' configurations and orbitals, and tried opposite spins on the two atoms. The other methods ranked up to twelve of its configurations within 2 eV of its lowest, in that basis. Its own lowest few and each of theirs were then run in the triple-zeta basis, where each method gives its lowest. They all start from r²SCAN's orbitals, so they can miss a state that it puts higher or lacks, as where Hartree–Fock would part the two spins further, or slide into another of the same symmetry. No solution's stability was tested, so one may be a saddle point, and too high. For each free atom, up to eight within 2 eV were run in every method. A d-block atom was also run from every high-spin filling of its s and d orbitals, and of their hybrids. Under about 100 eV, Hartree–Fock then made a like search of its own for the pair, and gives the lower of its two results. MP2 and CCSD(T) weren't run on that search's states.", "correlated_methods": "CCSD(T) is unrestricted MP2 in the triple-zeta basis, plus the difference between CCSD(T) and MP2 in the double-zeta one, without its highest empty orbitals. For the pair it's the lowest over the configurations that are lowest in r²SCAN, ωB97M-V or MP2. A run with an amplitude over 0.6 has broken down, and isn't counted, for the pair or for an atom. CCSD(T) also needs the same Hartree–Fock determinant in both bases. So under 100 eV it isn't given where a jump in the difference between their MP2 correlation energies suggests otherwise, as at about 0.2% of points. MP2 and CCSD(T) correlate the outer 30 of the 96 electrons, and are given only at distances where a gap still lies between those and the rest. In MP2 tests of four heavy pairs that freeze shallow shells, that raised the repulsion by up to 4% at 20 to 110 eV, and by up to 16% at a few eV.", "formulas": "ZBL, Kr–C and Molière aren't calculations of this pair. They're the general screened Coulomb formulas that simulators of sputtering and implantation use, with the last two on Firsov's screening length, as in SDTrimSP's manual (Mutzke et al., report IPP 2019-02).", "numerical_checks": "A sample of 89 pairs was searched again, about twice as widely. Atoms with open d shells are the hardest to search, and there is one such atom in 39 of those pairs, and two in 14. Of the sample's 1845 distances, the second search was over 0.05 eV lower at 5 (at worst by 0.08 eV, for Mg–La at 2.2 Å, or 4% of its energy of 2.11 eV), and the first at 4 (at worst by 0.12 eV, for Br–Zr at 2 Å, or 7.1% of its energy of -1.67 eV). At 24 test geometries of 12 pairs, a much finer grid, exact integrals on the same density, and dropping fewer nearly dependent functions each moved r²SCAN's repulsion by at most 0.004 eV, and at most 0.7%.", "lab_check": "This sort of pair hasn't been checked against measurements, which we have only for pairs of noble gases. Pairs of noble gases missed our check against 26 curves of 14 pairs, which were fitted to the scattering of fast beams between 1954 and 1974, and mostly come from one review (Leonas, Sov. Phys. Usp. 15, 266 (1973)). At the middles of those curves, from 0.4 to 78 eV, r²SCAN's closest approach is off by a mean 5.4% (the mark was 5%, the signed mean is +3.7% and the worst 13%), CCSD(T)'s by 5.4% and the ZBL formula's by 9.7%. In its changes between pairs, of a mean 0.61 Å, r²SCAN is off by 21% (the mark was a third), with the right sign in 219 of the 222 over 0.1 Å.", "doubts": ["Some of these results are doubtful; see the notes after them."], "free_atoms_in_r²SCAN": {"Ru": {"spin": 4, "highest_filled_level_eV": -4.29}, "Te": {"spin": 2, "highest_filled_level_eV": -5.5}}, "energies_eV": [{"distance_Å": 0.35, "r²SCAN": 8751.7, "LDA": 8725.6, "PBE0": 8745.9, "ωB97M-V": 8751.0, "Hartree–Fock": 8768.4, "ZBL": 8923.8, "Kr–C": 8307.6, "Molière": 9344.0}, {"distance_Å": 0.4, "r²SCAN": 6029.6, "LDA": 6007.9, "PBE0": 6025.5, "ωB97M-V": 6029.7, "Hartree–Fock": 6045.4, "ZBL": 6162.6, "Kr–C": 5702.9, "Molière": 6706.7}, {"distance_Å": 0.45, "r²SCAN": 4351.0, "LDA": 4332.6, "PBE0": 4348.1, "ωB97M-V": 4351.4, "Hartree–Fock": 4366.2, "ZBL": 4375.6, "Kr–C": 4019.2, "Molière": 4917.9}, {"distance_Å": 0.5, "r²SCAN": 3237.8, "LDA": 3222.7, "PBE0": 3236.0, "ωB97M-V": 3238.9, "Hartree–Fock": 3252.7, "ZBL": 3177.6, "Kr–C": 2895.0, "Molière": 3663.4}, {"distance_Å": 0.6, "r²SCAN": 1851.3, "LDA": 1838.2, "PBE0": 1849.4, "ωB97M-V": 1851.8, "Hartree–Fock": 1865.7, "ZBL": 1766.1, "Kr–C": 1582.4, "Molière": 2101.7}, {"distance_Å": 0.7, "r²SCAN": 1064.3, "LDA": 1054.1, "PBE0": 1063.1, "ωB97M-V": 1065.1, "Hartree–Fock": 1075.6, "ZBL": 1034.6, "Kr–C": 912.1, "Molière": 1243.6}, {"distance_Å": 0.8, "r²SCAN": 638.1, "LDA": 630.5, "PBE0": 637.5, "ωB97M-V": 639.0, "Hartree–Fock": 648.3, "ZBL": 630.3, "Kr–C": 546.3, "Molière": 751.9}, {"distance_Å": 0.9, "r²SCAN": 402.2, "LDA": 396.3, "PBE0": 402.1, "ωB97M-V": 403.2, "Hartree–Fock": 411.2, "ZBL": 396.0, "Kr–C": 336.6, "Molière": 462.0}, {"distance_Å": 1.0, "r²SCAN": 260.4, "LDA": 255.4, "PBE0": 260.3, "ωB97M-V": 261.0, "Hartree–Fock": 268.0, "MP2": 260.7, "CCSD(T)": 262.4, "ZBL": 255.3, "Kr–C": 211.8, "Molière": 287.4}, {"distance_Å": 1.1, "r²SCAN": 170.3, "LDA": 165.8, "PBE0": 170.1, "ωB97M-V": 170.6, "Hartree–Fock": 176.9, "MP2": 170.1, "CCSD(T)": 171.7, "ZBL": 168.4, "Kr–C": 135.3, "Molière": 180.6}, {"distance_Å": 1.2, "r²SCAN": 110.6, "LDA": 106.6, "PBE0": 110.6, "ωB97M-V": 111.1, "Hartree–Fock": 117.5, "MP2": 109.9, "CCSD(T)": 111.6, "ZBL": 113.3, "Kr–C": 87.5, "Molière": 114.4}, {"distance_Å": 1.3, "r²SCAN": 71.65, "LDA": 68.15, "PBE0": 71.71, "ωB97M-V": 71.98, "Hartree–Fock": 77.69, "MP2": 70.26, "CCSD(T)": 72.35, "ZBL": 77.59, "Kr–C": 57.12, "Molière": 73.03}, {"distance_Å": 1.4, "r²SCAN": 45.94, "LDA": 42.35, "PBE0": 45.96, "ωB97M-V": 46.23, "Hartree–Fock": 51.71, "MP2": 43.8, "CCSD(T)": 45.9, "ZBL": 54.05, "Kr–C": 37.56, "Molière": 46.88}, {"distance_Å": 1.5, "r²SCAN": 28.46, "LDA": 25.21, "PBE0": 28.53, "ωB97M-V": 28.73, "Hartree–Fock": 33.74, "MP2": 26.32, "CCSD(T)": 28.28, "ZBL": 38.22, "Kr–C": 24.86, "Molière": 30.25}, {"distance_Å": 1.6, "r²SCAN": 17.1, "LDA": 14.1, "PBE0": 17.2, "ωB97M-V": 17.31, "Hartree–Fock": 21.91, "MP2": 15.02, "CCSD(T)": 16.83, "ZBL": 27.4, "Kr–C": 16.53, "Molière": 19.6}, {"distance_Å": 1.8, "r²SCAN": 4.854, "LDA": 2.357, "PBE0": 5.066, "ωB97M-V": 5.12, "Hartree–Fock": 8.862, "MP2": 3.195, "CCSD(T)": 4.652, "ZBL": 14.6, "Kr–C": 7.404, "Molière": 8.327}, {"distance_Å": 2.0, "r²SCAN": -0.658, "LDA": -2.285, "PBE0": -0.396, "ωB97M-V": -0.202, "Hartree–Fock": 2.988, "MP2": -1.129, "CCSD(T)": -0.391, "ZBL": 8.088, "Kr–C": 3.36, "Molière": 3.581}, {"distance_Å": 2.2, "r²SCAN": -2.763, "LDA": -4.182, "PBE0": -2.476, "ωB97M-V": -2.282, "Hartree–Fock": 0.519, "MP2": -2.776, "CCSD(T)": -2.458, "ZBL": 4.618, "Kr–C": 1.541, "Molière": 1.556}], "closest_approach": {"about": "The turning point of a head-on collision with that energy in the centre-of-mass frame, by interpolating each method's energies.", "values": [{"energy_eV": 1, "distance_Å": {"r²SCAN": 1.918, "LDA": 1.843, "PBE0": 1.928, "ωB97M-V": 1.936, "Hartree–Fock": 2.134, "MP2": 1.878, "CCSD(T)": 1.925, "ZBL": 2.786, "Kr–C": 2.312, "Molière": 2.307}, "formulas'_errors_in_%_of_r²SCAN's_distance": {"ZBL": 45.2, "Kr–C": 20.5, "Molière": 20.3}, "of_the_methods_but_Hartree–Fock": {"spread_in_%_of_r²SCAN's_distance": 4.8, "against_ZBL": "all stop the atoms closer together"}}, {"energy_eV": 3, "distance_Å": {"r²SCAN": 1.85, "LDA": 1.782, "PBE0": 1.857, "ωB97M-V": 1.86, "Hartree–Fock": 1.999, "MP2": 1.806, "CCSD(T)": 1.848, "ZBL": 2.36, "Kr–C": 2.029, "Molière": 2.042}, "formulas'_errors_in_%_of_r²SCAN's_distance": {"ZBL": 27.5, "Kr–C": 9.7, "Molière": 10.4}, "of_the_methods_but_Hartree–Fock": {"spread_in_%_of_r²SCAN's_distance": 4.2, "against_ZBL": "all stop the atoms closer together"}}, {"energy_eV": 10, "distance_Å": {"r²SCAN": 1.695, "LDA": 1.651, "PBE0": 1.698, "ωB97M-V": 1.699, "Hartree–Fock": 1.775, "MP2": 1.663, "CCSD(T)": 1.69, "ZBL": 1.927, "Kr–C": 1.725, "Molière": 1.757}, "formulas'_errors_in_%_of_r²SCAN's_distance": {"ZBL": 13.6, "Kr–C": 1.7, "Molière": 3.6}, "of_the_methods_but_Hartree–Fock": {"spread_in_%_of_r²SCAN's_distance": 2.8, "against_ZBL": "all stop the atoms closer together"}}, {"energy_eV": 30, "distance_Å": {"r²SCAN": 1.489, "LDA": 1.467, "PBE0": 1.49, "ωB97M-V": 1.491, "Hartree–Fock": 1.527, "MP2": 1.475, "CCSD(T)": 1.488, "ZBL": 1.572, "Kr–C": 1.454, "Molière": 1.502}, "formulas'_errors_in_%_of_r²SCAN's_distance": {"ZBL": 5.6, "Kr–C": -2.3, "Molière": 0.8}, "of_the_methods_but_Hartree–Fock": {"spread_in_%_of_r²SCAN's_distance": 1.6, "against_ZBL": "all stop the atoms closer together"}}, {"energy_eV": 100, "distance_Å": {"r²SCAN": 1.223, "LDA": 1.214, "PBE0": 1.223, "ωB97M-V": 1.224, "Hartree–Fock": 1.239, "MP2": 1.221, "CCSD(T)": 1.226, "ZBL": 1.232, "Kr–C": 1.169, "Molière": 1.23}, "formulas'_errors_in_%_of_r²SCAN's_distance": {"ZBL": 0.7, "Kr–C": -4.4, "Molière": 0.5}, "of_the_methods_but_Hartree–Fock": {"spread_in_%_of_r²SCAN's_distance": 0.9, "against_ZBL": "all stop the atoms closer together"}}, {"energy_eV": 300, "distance_Å": {"r²SCAN": 0.967, "LDA": 0.963, "PBE0": 0.967, "ωB97M-V": 0.968, "Hartree–Fock": 0.973, "ZBL": 0.963, "Kr–C": 0.924, "Molière": 0.991}, "formulas'_errors_in_%_of_r²SCAN's_distance": {"ZBL": -0.5, "Kr–C": -4.4, "Molière": 2.5}, "of_the_methods_but_Hartree–Fock": {"spread_in_%_of_r²SCAN's_distance": 0.5, "against_ZBL": "all stop the atoms farther apart"}}, {"energy_eV": 1000, "distance_Å": {"r²SCAN": 0.712, "LDA": 0.71, "PBE0": 0.712, "ωB97M-V": 0.712, "Hartree–Fock": 0.714, "ZBL": 0.707, "Kr–C": 0.683, "Molière": 0.743}, "formulas'_errors_in_%_of_r²SCAN's_distance": {"ZBL": -0.7, "Kr–C": -4.1, "Molière": 4.4}, "of_the_methods_but_Hartree–Fock": {"spread_in_%_of_r²SCAN's_distance": 0.3, "against_ZBL": "all stop the atoms farther apart"}}, {"energy_eV": 3000, "distance_Å": {"r²SCAN": 0.513, "LDA": 0.512, "PBE0": 0.513, "ωB97M-V": 0.513, "Hartree–Fock": 0.514, "ZBL": 0.509, "Kr–C": 0.4944, "Molière": 0.535}, "formulas'_errors_in_%_of_r²SCAN's_distance": {"ZBL": -0.8, "Kr–C": -3.7, "Molière": 4.3}, "of_the_methods_but_Hartree–Fock": {"spread_in_%_of_r²SCAN's_distance": 0.2, "against_ZBL": "all stop the atoms farther apart"}}]}, "momentum_transfer_cross_section": {"about": "The classical scattering integral of 1 − cos θ over the impact area, at that energy in the centre-of-mass frame, by our own quadrature. A calculated curve counts only where it's positive, so the pair's attraction is left out. The nuclear stopping is the energy that the moving atom loses to one at rest, integrated over the impact area, and so is that area times half its loss in a head-on collision. It's for the elements' mean masses, and leaves out electronic stopping.", "values": [{"energy_eV": 100, "area_Å²": {"r²SCAN": 5.38, "LDA": 5.29, "PBE0": 5.38, "ωB97M-V": 5.39, "MP2": 5.34, "CCSD(T)": 5.39, "ZBL": 5.51, "Kr–C": 4.9, "Molière": 5.35}, "formulas'_errors_in_%_of_r²SCAN's_area": {"ZBL": 2.5, "Kr–C": -8.9, "Molière": -0.5}, "nuclear_stopping": {"Ru on Te": {"energy_in_the_laboratory_eV": 179, "eV_Å²": {"r²SCAN": 476.0, "ZBL": 487.0}}, "Te on Ru": {"energy_in_the_laboratory_eV": 226, "eV_Å²": {"r²SCAN": 600.0, "ZBL": 615.0}}}}, {"energy_eV": 300, "area_Å²": {"r²SCAN": 3.49, "LDA": 3.46, "PBE0": 3.49, "ωB97M-V": 3.49, "ZBL": 3.43, "Kr–C": 3.15, "Molière": 3.57}, "formulas'_errors_in_%_of_r²SCAN's_area": {"ZBL": -1.7, "Kr–C": -9.7, "Molière": 2.2}, "nuclear_stopping": {"Ru on Te": {"energy_in_the_laboratory_eV": 538, "eV_Å²": {"r²SCAN": 926.0, "ZBL": 910.0}}, "Te on Ru": {"energy_in_the_laboratory_eV": 679, "eV_Å²": {"r²SCAN": 1170.0, "ZBL": 1150.0}}}}, {"energy_eV": 1000, "area_Å²": {"r²SCAN": 1.94, "LDA": 1.93, "PBE0": 1.94, "ωB97M-V": 1.94, "ZBL": 1.91, "Kr–C": 1.78, "Molière": 2.09}, "formulas'_errors_in_%_of_r²SCAN's_area": {"ZBL": -1.5, "Kr–C": -8.2, "Molière": 7.9}, "nuclear_stopping": {"Ru on Te": {"energy_in_the_laboratory_eV": 1792, "eV_Å²": {"r²SCAN": 1720.0, "ZBL": 1690.0}}, "Te on Ru": {"energy_in_the_laboratory_eV": 2262, "eV_Å²": {"r²SCAN": 2170.0, "ZBL": 2130.0}}}}, {"energy_eV": 3000, "area_Å²": {"r²SCAN": 1.06, "LDA": 1.05, "PBE0": 1.06, "ωB97M-V": 1.06, "ZBL": 1.03, "Kr–C": 0.971, "Molière": 1.15}, "formulas'_errors_in_%_of_r²SCAN's_area": {"ZBL": -2.4, "Kr–C": -8.3, "Molière": 8.6}, "nuclear_stopping": {"Ru on Te": {"energy_in_the_laboratory_eV": 5376, "eV_Å²": {"r²SCAN": 2810.0, "ZBL": 2740.0}}, "Te on Ru": {"energy_in_the_laboratory_eV": 6787, "eV_Å²": {"r²SCAN": 3550.0, "ZBL": 3460.0}}}}]}, "electronic_states": {"about": "In r²SCAN. The screening is the energy as a share of the bare nuclei's repulsion. The spin is the excess of electrons with one spin over those with the other, or 2S. Where S² is well over S(S + 1), the determinant mixes several spin states, and its spin needn't be the true ground state's. Other methods' spins are given where their lowest configuration's differs. A dipole is positive if the second atom's end is. The next configuration's energy is over the lowest's, and is given only where one that was run lies within 1 eV. It has to differ in its numbers of σ, π, δ or φ electrons, or of doubly filled orbitals.", "values": [{"distance_Å": 0.35, "screening": 0.093, "electrons": "36 σ, 39 π, 17 δ, 4 φ", "spin": 2, "S²": 2.02, "highest_filled_level_eV": -4.27, "dipole_D": -2.98, "next_configuration_eV": 0.71, "starts_tried": 19}, {"distance_Å": 0.4, "screening": 0.0732, "electrons": "36 σ, 38 π, 18 δ, 4 φ", "spin": 4, "S²": 6.01, "highest_filled_level_eV": -4.68, "dipole_D": -3.1, "starts_tried": 23}, {"distance_Å": 0.45, "screening": 0.0594, "electrons": "36 σ, 37 π, 19 δ, 4 φ", "spin": 2, "S²": 2.01, "highest_filled_level_eV": -3.97, "dipole_D": -3.1, "spin_in_other_methods": {"Hartree–Fock": 4}, "next_configuration_eV": 0.21, "starts_tried": 28}, {"distance_Å": 0.5, "screening": 0.0491, "electrons": "36 σ, 38 π, 19 δ, 3 φ", "spin": 4, "S²": 6.01, "highest_filled_level_eV": -3.87, "dipole_D": -4.06, "spin_in_other_methods": {"Hartree–Fock": 6}, "next_configuration_eV": 0.34, "starts_tried": 37}, {"distance_Å": 0.6, "screening": 0.0337, "electrons": "37 σ, 40 π, 19 δ", "spin": 2, "S²": 2.01, "highest_filled_level_eV": -3.43, "dipole_D": -0.03, "next_configuration_eV": 0.04, "starts_tried": 26}, {"distance_Å": 0.7, "screening": 0.0226, "electrons": "38 σ, 42 π, 16 δ", "spin": 2, "S²": 2.01, "highest_filled_level_eV": -2.88, "dipole_D": 1.42, "next_configuration_eV": 0.42, "starts_tried": 22}, {"distance_Å": 0.8, "screening": 0.0155, "electrons": "38 σ, 42 π, 16 δ", "spin": 2, "S²": 2.01, "highest_filled_level_eV": -4.63, "dipole_D": 2.56, "starts_tried": 14}, {"distance_Å": 0.9, "screening": 0.011, "electrons": "37 σ, 43 π, 16 δ", "spin": 2, "S²": 2.01, "highest_filled_level_eV": -4.18, "dipole_D": 1.88, "next_configuration_eV": 0.5, "starts_tried": 12}, {"distance_Å": 1.0, "screening": 0.0079, "electrons": "37 σ, 43 π, 16 δ", "spin": 2, "S²": 2.01, "highest_filled_level_eV": -4.69, "dipole_D": 1.56, "next_configuration_eV": 0.36, "starts_tried": 11}, {"distance_Å": 1.1, "screening": 0.00568, "electrons": "37 σ, 43 π, 16 δ", "spin": 2, "S²": 2.01, "highest_filled_level_eV": -4.47, "dipole_D": 0.82, "next_configuration_eV": 0.11, "starts_tried": 17}, {"distance_Å": 1.2, "screening": 0.00403, "electrons": "38 σ, 42 π, 16 δ", "spin": 2, "S²": 2.04, "highest_filled_level_eV": -4.8, "dipole_D": 0.91, "next_configuration_eV": 0.88, "starts_tried": 38}, {"distance_Å": 1.3, "screening": 0.00283, "electrons": "38 σ, 42 π, 16 δ", "spin": 2, "S²": 2.07, "highest_filled_level_eV": -4.35, "dipole_D": 0.73, "spin_in_other_methods": {"Hartree–Fock": 4}, "next_configuration_eV": 0.17, "starts_tried": 42}, {"distance_Å": 1.4, "screening": 0.00195, "electrons": "40 σ, 40 π, 16 δ", "spin": 0, "S²": 0.0, "highest_filled_level_eV": -4.26, "dipole_D": 0.87, "spin_in_other_methods": {"ωB97M-V": 2, "Hartree–Fock": 4}, "next_configuration_eV": 0.0, "starts_tried": 37}, {"distance_Å": 1.5, "screening": 0.0013, "electrons": "40 σ, 40 π, 16 δ", "spin": 0, "S²": 0.0, "highest_filled_level_eV": -4.61, "dipole_D": 0.42, "spin_in_other_methods": {"Hartree–Fock": 4}, "next_configuration_eV": 0.51, "starts_tried": 28}, {"distance_Å": 1.6, "screening": 0.00083, "electrons": "40 σ, 40 π, 16 δ", "spin": 0, "S²": 0.0, "highest_filled_level_eV": -4.69, "dipole_D": 0.16, "spin_in_other_methods": {"Hartree–Fock": 4}, "next_configuration_eV": 0.42, "starts_tried": 39}, {"distance_Å": 1.8, "screening": 0.000265, "electrons": "40 σ, 41 π, 15 δ", "spin": 2, "S²": 2.02, "highest_filled_level_eV": -4.68, "dipole_D": -0.89, "spin_in_other_methods": {"LDA": 0, "Hartree–Fock": 4, "MP2": 0, "CCSD(T)": 0}, "next_configuration_eV": 0.03, "starts_tried": 51}, {"distance_Å": 2.0, "screening": -4e-05, "electrons": "39 σ, 42 π, 15 δ", "spin": 4, "S²": 6.01, "highest_filled_level_eV": -4.9, "dipole_D": -2.17, "spin_in_other_methods": {"LDA": 2}, "next_configuration_eV": 0.31, "starts_tried": 53}, {"distance_Å": 2.2, "screening": -0.000184, "electrons": "39 σ, 42 π, 15 δ", "spin": 4, "S²": 6.02, "highest_filled_level_eV": -4.88, "dipole_D": -2.78, "next_configuration_eV": 0.58, "starts_tried": 40}]}, "convergence_with_the_basis": [{"distance_Å": 0.5, "r²SCAN_eV": {"double_zeta": 3271.9, "triple_zeta": 3237.8, "quadruple_zeta": 3220.0}, "triple_over_quadruple_in_%": 0.6}, {"distance_Å": 1.0, "r²SCAN_eV": {"double_zeta": 264.7, "triple_zeta": 260.4, "quadruple_zeta": 259.3}, "triple_over_quadruple_in_%": 0.4}, {"distance_Å": 1.5, "r²SCAN_eV": {"double_zeta": 28.99, "triple_zeta": 28.46, "quadruple_zeta": 28.34}, "triple_over_quadruple_in_%": 0.4}, {"distance_Å": 1.8, "r²SCAN_eV": {"double_zeta": 4.993, "triple_zeta": 4.854, "quadruple_zeta": 4.807}, "triple_over_quadruple_in_%": 1.0}], "against_VASP": {"about": "How close VASP's PAW files can come. These are other runs than those above: r²SCAN without spin and with Fermi smearing of 0.3 eV, for the pair and its atoms, so that both codes treat spin and occupations alike. The values are free energies. VASP had its PBE-made files, a cubic box of 11 Å and the stated cutoff. Its error is against PySCF with all electrons, and includes those of its frozen cores, its overlapping spheres, its cutoff and its box, and that of PySCF's basis. The box's reached 3.5% in tests with Cs, at 3 eV. VASP's error is given as a percentage only where the all-electron repulsion is over 3 eV. A null is a run that didn't converge or finish, as VASP's may not where its spheres overlap far.", "values": [{"distance_Å": 1.0, "all_electrons_eV": 258.7, "VASP_eV": {"Ru and Te at 400 eV": 60.85, "Ru_pv and Te at 400 eV": 98.99, "Ru_sv_GW and Te_sv_GW at 900 eV": 279.5}, "error_in_%": {"Ru and Te at 400 eV": -76.5, "Ru_pv and Te at 400 eV": -61.7, "Ru_sv_GW and Te_sv_GW at 900 eV": 8.0}}, {"distance_Å": 1.1, "all_electrons_eV": 168.5, "VASP_eV": {"Ru and Te at 400 eV": 45.96, "Ru_pv and Te at 400 eV": 72.76, "Ru_sv_GW and Te_sv_GW at 900 eV": 174.0}, "error_in_%": {"Ru and Te at 400 eV": -72.7, "Ru_pv and Te at 400 eV": -56.8, "Ru_sv_GW and Te_sv_GW at 900 eV": 3.3}}, {"distance_Å": 1.2, "all_electrons_eV": 109.0, "VASP_eV": {"Ru and Te at 400 eV": 35.96, "Ru_pv and Te at 400 eV": 54.86, "Ru_sv_GW and Te_sv_GW at 900 eV": 111.0}, "error_in_%": {"Ru and Te at 400 eV": -67.0, "Ru_pv and Te at 400 eV": -49.7, "Ru_sv_GW and Te_sv_GW at 900 eV": 1.9}}, {"distance_Å": 1.3, "all_electrons_eV": 69.93, "VASP_eV": {"Ru and Te at 400 eV": 28.68, "Ru_pv and Te at 400 eV": 41.52, "Ru_sv_GW and Te_sv_GW at 900 eV": 71.42}, "error_in_%": {"Ru and Te at 400 eV": -59.0, "Ru_pv and Te at 400 eV": -40.6, "Ru_sv_GW and Te_sv_GW at 900 eV": 2.1}}, {"distance_Å": 1.4, "all_electrons_eV": 44.05, "VASP_eV": {"Ru and Te at 400 eV": 22.72, "Ru_pv and Te at 400 eV": 30.67, "Ru_sv_GW and Te_sv_GW at 900 eV": 44.97}, "error_in_%": {"Ru and Te at 400 eV": -48.4, "Ru_pv and Te at 400 eV": -30.4, "Ru_sv_GW and Te_sv_GW at 900 eV": 2.1}}, {"distance_Å": 1.5, "all_electrons_eV": 26.78, "VASP_eV": {"Ru and Te at 400 eV": 16.9, "Ru_pv and Te at 400 eV": 21.13, "Ru_sv_GW and Te_sv_GW at 900 eV": 27.13}, "error_in_%": {"Ru and Te at 400 eV": -36.9, "Ru_pv and Te at 400 eV": -21.1, "Ru_sv_GW and Te_sv_GW at 900 eV": 1.3}}, {"distance_Å": 1.6, "all_electrons_eV": 15.38, "VASP_eV": {"Ru and Te at 400 eV": 11.07, "Ru_pv and Te at 400 eV": 13.16, "Ru_sv_GW and Te_sv_GW at 900 eV": 15.43}, "error_in_%": {"Ru and Te at 400 eV": -28.1, "Ru_pv and Te at 400 eV": -14.4, "Ru_sv_GW and Te_sv_GW at 900 eV": 0.3}}, {"distance_Å": 1.8, "all_electrons_eV": 3.043, "VASP_eV": {"Ru and Te at 400 eV": 2.212, "Ru_pv and Te at 400 eV": 2.683, "Ru_sv_GW and Te_sv_GW at 900 eV": 2.981}, "error_in_%": {"Ru and Te at 400 eV": -27.3, "Ru_pv and Te at 400 eV": -11.8, "Ru_sv_GW and Te_sv_GW at 900 eV": -2.0}}, {"distance_Å": 2.0, "all_electrons_eV": -2.009, "VASP_eV": {"Ru and Te at 400 eV": -2.221, "Ru_pv and Te at 400 eV": -2.146, "Ru_sv_GW and Te_sv_GW at 900 eV": -2.053}}, {"distance_Å": 2.2, "all_electrons_eV": -3.779, "VASP_eV": {"Ru and Te at 400 eV": -3.861, "Ru_pv and Te at 400 eV": -3.846, "Ru_sv_GW and Te_sv_GW at 900 eV": -3.8}}, {"distance_Å": 2.4, "all_electrons_eV": -4.082, "VASP_eV": {"Ru and Te at 400 eV": -4.119, "Ru_pv and Te at 400 eV": -4.108, "Ru_sv_GW and Te_sv_GW at 900 eV": -4.088}}]}, "notes_on_the_results": {"doubts": ["At 1.6 Å MP2 is over 1.5 eV and over 10% from CCSD(T), so its second order isn't enough there."]}, "run_times": ["a free atom's levels in PySCF, in r²SCAN and then Hartree–Fock, to choose its frozen core, 2 runs (1 atoms): 5 to 31 s each on 16 vCPUs (AMD EPYC).", "all-electron runs of a free atom in PySCF: a search of its configurations in r²SCAN, and then LDA, PBE0, ωB97M-V, Hartree–Fock, MP2 and CCSD(T), 2 runs (1 atoms): 67 to 635 s each on 16 vCPUs (AMD EPYC).", "all-electron runs of the pair at each distance in PySCF: a search of its configurations in r²SCAN, and then LDA, PBE0, ωB97M-V, Hartree–Fock, MP2 and CCSD(T) (2 atoms): 6,264 s on 32 vCPUs (AMD EPYC).", "a search of the pair's configurations, in all-electron Hartree–Fock in PySCF (2 atoms): 3,380 s on 16 vCPUs (AMD EPYC).", "all-electron runs of a free atom in PySCF, from each high-spin filling of its s and d orbitals: r²SCAN, LDA, PBE0, ωB97M-V, Hartree–Fock, MP2 and CCSD(T) (1 atoms): 484 s on 16 vCPUs (AMD EPYC).", "all-electron r²SCAN single points without spin in PySCF, of the pair and its atoms (2 atoms): 208 s on 16 vCPUs (AMD EPYC)."]}